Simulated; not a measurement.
{"material": "amorphous Sb₃₆Ge₂₈S₁₉Te₁₇", "family": "selector and phase-change alloys", "design": {"base": "Sb", "second": "Te", "second_percent": 17, "third": "Ge", "third_percent": 28, "fourth": "S", "fourth_percent": 19}, "nominal_atomic_percent": {"Ge": 28.0, "S": 19.0, "Sb": 36.0, "Te": 17.0}, "method": "A learned potential (a NEP) cooled 6 melts of about 100 atoms (starting temperature 1200 K) at 0.7 K/ps, under 0.3 GPa, and another, PET-MAD, annealed them. r²SCAN+rVV10 then relaxed each glass's atoms and volume at 0 K. The melts were cooled under a load, which was chosen to bring six trial glasses near their measured densities. So fast a quench leaves more disorder than a real glass has, and the composition may really crystallise or unmix. The cells were relaxed in r²SCAN+rVV10 at one k-point, without spin, first by VASP and then more tightly by our DFT code, which moved a cell's atoms by up to 0.20 Å. The density, the neighbours, the spectrum and HSE06's levels are our DFT code's, of the cells as it left them. The moduli, the formation energy and any dielectric constant are VASP's, of the cells as VASP had left them. A cell counts as relaxed if no force is over 0.15 eV/Å. A learned potential proposes how the ions follow a strain or a field, and directions in which it slides are pinned. That can leave one cell's modulus a fifth too high. The moduli are Voigt's averages, an upper bound. Neighbours are counted within 0.4 Å of the sum of their covalent radii but not across four-membered rings, and their means are over the atoms. The mean bond length averages each kind of bond's median. The formation energy is from the elements' crystals and molecules, whose runs had their own cutoff and k-meshes, with no correction. The electrons' responses are plain r²SCAN's. The spectrum is our DFT code's, of independent electrons on a 2×2×2 mesh, with the empty bands raised by HSE06's shift. Tauc's line is fitted where α is 100,000 to 400,000 per cm. The index is at 1550 nm, from that spectrum alone. The index leaves out the defects' absorption, below the Tauc gap or under 0.25 eV in r²SCAN. A nearly gapless cell's index can be a fifth from the others'. In plain r²SCAN the mean gap of the cells is 0.42 eV at Γ, but 0.21 eV on the spectrum's mesh, so a gap at Γ can overstate a cell's band gap.", "check_against_measurements": {"summary": "Against measurements on chalcogenide films and glasses, this method's mean error, and its root-mean-square error in a change, were: density 3% low and 4% (32 cases, and 1 with no value); Young's modulus 14% low and 20% (32 cases); index 7% high and 11% (18 cases); dielectric constant κ 4% high and 24% (8 cases, and 2 with no value); Tauc gap 22% low and 29% (27 cases). Over amorphous materials of all sorts, they were 1% high and 2% for 50 bond lengths, and 1% high and 13% for 53 coordination numbers. Between like materials the Tauc gap did no better than predicting no change. There were too few cases to judge dielectric constant κ. No formation energy or thermal conductivity was compared. The check didn't have our DFT code's relaxation, spectra and levels, so the errors with those are untested.", "properties": {"density": {"bar": "met", "least_change_taken_as_resolved": "10%"}, "Young's modulus": {"bar": "missed, with an error in a change of 20%, against a bar of 13% and 44% for predicting no change", "least_change_taken_as_resolved": "22%"}, "refractive index": {"bar": "missed, with an error in a change of 11%, against a bar of 3.5% and 22% for predicting no change", "least_change_taken_as_resolved": "13%"}, "mean bond length": {"bar": "missed, with an error in a change of 2.7% among films, against a bar of 2% and 22% for predicting no change", "least_change_taken_as_resolved": "4%"}, "mean coordination number": {"bar": "missed, with an error in a change of 13% (15% among films), against a bar of 10% and 69% for predicting no change", "least_change_taken_as_resolved": "17%"}}, "failed": {"Tauc gap, between like materials": "an error in a change of 29%, against a bar of 9% and 24% for predicting no change"}}, "density_g_per_cm3": {"mean": 5.233, "standard_error": 0.021, "cells": 6}, "youngs_modulus_gpa": null, "refractive_index": null, "tauc_gap_ev": {"mean": 0.447, "standard_error": 0.051, "cells": 6}, "mean_coordination": {"mean": 2.987, "standard_error": 0.013, "cells": 6}, "mean_bond_length_angstrom": {"mean": 2.641, "standard_error": 0.006, "cells": 6}, "formation_energy_ev_per_atom": {"mean": 0.006, "standard_error": 0.003, "cells": 6}, "reuss_lower_bound_on_youngs_modulus_gpa": null, "neighbours": {"Ge": {"Ge": {"number": 0.929, "median_distance_angstrom": 2.503}, "S": {"number": 1.095, "median_distance_angstrom": 2.29}, "Sb": {"number": 0.982, "median_distance_angstrom": 2.701}, "Te": {"number": 0.768, "median_distance_angstrom": 2.658}}, "S": {"Ge": {"number": 1.614, "median_distance_angstrom": 2.29}, "Sb": {"number": 0.561, "median_distance_angstrom": 2.504}}, "Sb": {"Ge": {"number": 0.764, "median_distance_angstrom": 2.701}, "S": {"number": 0.296, "median_distance_angstrom": 2.504}, "Sb": {"number": 1.574, "median_distance_angstrom": 2.906}, "Te": {"number": 0.491, "median_distance_angstrom": 2.899}}, "Te": {"Ge": {"number": 1.265, "median_distance_angstrom": 2.658}, "Sb": {"number": 1.039, "median_distance_angstrom": 2.899}}}, "spectrum": {"note": "Near and below the gap it includes the defect states that so fast a quench leaves. There one cell's transition can dominate, and so coarse a mesh can exaggerate it. Points that those lowest transitions dominate are left out.", "photon_energy_ev": [0.9, 1.4, 1.9, 2.4, 2.9, 3.4], "epsilon_2": [8.336, 12.877, 15.59, 16.704, 16.911, 16.129]}, "each_cells_hse06_gap_between_levels_at_gamma_ev": [0.383, 0.881, 0.479, 0.674, 0.689, 0.544], "hse06_shift_of_the_spectrum_ev": 0.246, "each_cells_refractive_index": [4.661, 4.492, 4.859, null, 4.544, 4.705], "notes_on_the_results": {"why_null": "Values of refractive_index and each_cells_refractive_index that aren't known to be sound are left out. Values of youngs_modulus_gpa and reuss_lower_bound_on_youngs_modulus_gpa that aren't known to be sound are left out.", "remarks": ["Cell 1 gave no response to a field. As VASP had left it, its gap in r²SCAN is under 0.25 eV, which is too narrow for a finite field.", "Cell 3 gave no response to a field. As VASP had left it, its gap in r²SCAN is under 0.25 eV, which is too narrow for a finite field.", "Cell 4 gave no response to a field. As VASP had left it, its gap in r²SCAN is under 0.25 eV on the spectrum's finer mesh, which is too narrow for a finite field, and its response is left out.", "HSE06's highest filled and lowest empty levels at Γ may be a defect's.", "HSE06's shift is how much further apart it puts the six levels on each side of the gap, on average, than r²SCAN does.", "Tauc's line is fitted to the cells' mean r²SCAN spectrum of independent electrons, raised by HSE06's shift, where α is 100,000 to 400,000 cm⁻¹.", "The cells that have a spectrum have a mean density of 5.233 g/cm³."]}, "run_times": ["melt and quench on a learned NEP in LAMMPS, and an anneal on PET-MAD-S 1.6, 6 runs (100 atoms): 713 to 1,530 s each on 4 vCPUs (AMD EPYC, Intel Xeon).", "r²SCAN+rVV10 relaxation in our DFT code, 6 runs (100 atoms): 74 to 127 s each on 8 vCPUs (AMD EPYC).", "r²SCAN optical spectrum and HSE06 levels in our DFT code, 6 runs (100 atoms): 117 to 163 s each on 16 vCPUs (AMD EPYC, Intel Xeon)."]}